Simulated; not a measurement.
{"formula": "ScTaPt6", "space_group": "P4/mmm", "property": "optical response and colour of a metal", "method": {"name": "r²SCAN", "program": "dft", "known_error": "In our tests on 21 metals, its reflectance near 633 nm missed the measured one by 4 percentage points in the median, but by 19 to 28 in copper, TiN and AuAl₂, and in an earlier test by 38 in VN."}, "notes": ["The spectrum is that of independent particles, without local fields or spin–orbit coupling. The free electrons' damping isn't calculated, but taken as 0.1 eV. The transitions between bands are smeared by 0.1 eV, and their lifetimes, which would smooth peaks and dips, are left out.", "A reflectance is a flat surface's at normal incidence, and the colour is that of its mirror reflection in daylight. They and ε are means over polarisations. The film is free-standing and has that mean ε, and the sunlight is AM1.5G. The sphere is far smaller than the wavelength, and a value for a range is a mean over photon energy.", "The lowest plasmon is taken as the first energy at which ε₁ rises through zero with an ε₂ under 2, or under 5 if that zero is sharp."], "structure": {"cell": {"a": 3.974, "c": 7.958}, "sites": [["Sc", "1a", 0, 0, 0], ["Ta", "1b", 0, 0, 0.5], ["Pt", "1c", 0.5, 0.5, 0], ["Pt", "1d", 0.5, 0.5, 0.5], ["Pt", "4i", 0, 0.5, 0.2571]], "relaxed_in": "r²SCAN", "starting_structure": "a calculated one from the Alexandria database"}, "values": {"unscreened_plasma_energy_of_free_electrons_eV": 2.1, "polarisation_of_plasmon_and_onset": "none, as they are those of the mean ε", "lowest_plasmon_eV": null, "interband_onset_eV": null, "reflectance_percent": {"450 nm": 60, "550 nm": 57, "633 nm": 58, "650 nm": 57}, "permittivity_at_633_nm": {"ε1": 23, "ε2": 34}, "interband_ε2": {"0.5 eV": 8.2, "0.75 eV": 15, "1 eV": 21, "1.25 eV": 30, "1.5 eV": 30, "2 eV": 35, "3 eV": 29, "5 eV": 8.4}, "colour_CIELAB": {"L*": 81, "a*": 0, "b*": -2, "C*": 2}, "sunlight_absorbed_by_an_opaque_piece_percent": 43, "daylight_through_a_10_nm_film_percent": 11, "width_of_hyperbolic_range_eV": 0.0, "absorption_of_a_small_sphere_in_water_um2_per_um3": {"400 to 700 nm": 6.6, "700 to 1350 nm": 2.1}, "mean_interband_ε2_from_800_to_2500_nm": 22}, "ground_state": {"method": "r²SCAN", "program": "dft", "energy_above_hull_meV_per_atom": 6, "magnetic_order": "none"}, "notes_on_the_results": {"notes": ["The mean ε₁ first rises through zero at 0.29 eV, but with an ε₂ of 18 that is too damped to count as a plasmon. The mean ε has no plasmon up to 24 eV.", "Up to 8 eV, the mean ε₂ of the transitions between bands has a local peak of 41 at 2.5 eV. It is already over 1 at 0.3 eV, the lowest energy that is looked at, so no onset is given.", "At 633 nm, depending on the polarisation, it reflects 58% across c and 56% along c, a contrast of 2 points.", "The absorption of a small sphere of it in water has no strong, clear peak between 0.5 and 5 eV, but rises to 57 μm² per μm³ by 5 eV. The sphere's plasmon needs ε₁ near −3.5 and a small ε₂.", "From 2.89 eV to 3.23 eV, ε₁ is negative for one polarisation and positive for another. But to count as hyperbolic it has to be larger in size than ε₂ in both, and no such range is 0.05 eV wide. Within that stretch it comes nearest at 3.00 eV, where ε is −2.9 + 29i across c and 5.1 + 27i along c."]}, "run_times": {"this_property": ["r²SCAN single point with independent-particle optics (8 atoms, 486 k-points, 79 empty bands, k·p interpolation between the k-points): 39 min on 4 vCPUs (AMD EPYC)."]}}